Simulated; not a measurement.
{"material": "amorphous Si₇₀B₂₄Al₆ oxynitride with 17% N", "nominal_atomic_percent": {"Al": 2.22, "B": 8.87, "N": 10.72, "O": 52.32, "Si": 25.88}, "how_its_cells_were_made": "The learned potential PET-MAD-S 1.6 cooled 6 melts of about 101 atoms (starting temperature 4200 to 4500 K) at 120 K/ps, with its pressure corrected to DFT's, to 45% of their starting temperature, and then to 300 K in a few ps. VASP, in r²SCAN+rVV10 without spin, then relaxed each glass's atoms and volume at 0 K. Springs kept the hot anions from pairing. So fast a quench leaves more disorder than a real glass has, and the composition may really crystallise or unmix.", "cell": "Number 6 of 6. One cell's values scatter about the glass's.", "atoms_in_the_cell": {"Al": 2, "B": 9, "N": 11, "O": 54, "Si": 27}, "structure": {"method": "A learned potential's quench, last relaxed in r²SCAN+rVV10 by our DFT code.", "cubic_cell_side_angstrom": 11.019, "positions_angstrom": {"Al": [[9.0, 10.86, 7.54], [6.46, 5.92, 10.44]], "B": [[6.57, 1.29, 8.82], [10.69, 9.05, 8.43], [1.47, 2.17, 7.96], [6.62, 9.79, 2.45], [10.28, 7.25, 7.84], [1.85, 10.54, 0.89], [1.27, 0.17, 6.22], [2.99, 9.24, 5.82], [4.92, 1.6, 10.76]], "N": [[0.47, 8.02, 7.59], [2.62, 10.63, 6.16], [10.49, 10.46, 8.68], [1.15, 1.55, 6.67], [9.58, 8.12, 8.78], [3.95, 2.2, 6.04], [9.01, 4.09, 0.63], [8.64, 9.77, 6.03], [7.63, 4.23, 3.17], [5.19, 9.9, 2.76], [9.09, 6.53, 2.58]], "O": [[9.94, 5.53, 4.86], [0.89, 10.96, 0.06], [10.84, 3.79, 6.55], [8.36, 4.06, 6.69], [9.18, 1.54, 7.31], [6.04, 8.6, 4.81], [2.29, 5.77, 3.34], [4.08, 2.53, 0.12], [7.85, 5.64, 9.51], [7.11, 2.46, 8.5], [2.94, 0.27, 1.32], [2.46, 6.06, 8.09], [2.81, 8.26, 9.94], [5.34, 0.73, 0.86], [7.51, 1.91, 0.61], [8.83, 8.16, 0.33], [1.57, 6.26, 5.74], [3.43, 8.98, 4.55], [7.22, 8.57, 2.39], [9.88, 6.06, 7.41], [3.88, 4.89, 5.23], [4.5, 4.3, 7.61], [5.23, 10.76, 6.58], [1.65, 3.7, 4.78], [9.69, 10.82, 3.72], [3.0, 8.26, 6.75], [7.08, 0.01, 8.36], [2.47, 6.78, 1.02], [7.35, 10.89, 2.19], [0.36, 8.09, 10.79], [4.82, 9.51, 8.82], [5.41, 1.24, 9.55], [10.75, 2.06, 4.45], [4.02, 4.84, 1.56], [9.89, 1.49, 10.58], [5.76, 4.39, 10.69], [7.25, 6.19, 1.06], [8.08, 7.22, 5.21], [5.35, 7.19, 10.07], [8.11, 1.87, 4.42], [10.24, 8.29, 4.34], [9.6, 1.87, 2.15], [4.45, 7.22, 2.87], [9.43, 3.61, 9.02], [10.24, 5.95, 10.31], [0.25, 10.41, 5.74], [1.98, 9.24, 1.31], [6.1, 3.51, 5.34], [4.62, 9.37, 0.31], [6.01, 2.11, 2.99], [3.22, 4.67, 10.01], [6.69, 8.59, 7.26], [1.14, 1.6, 9.15], [2.06, 3.41, 7.98]], "Si": [[9.49, 1.42, 3.7], [0.05, 0.6, 9.83], [8.3, 5.02, 1.97], [2.33, 5.15, 4.82], [9.36, 6.9, 4.22], [1.87, 8.02, 0.23], [8.13, 7.51, 1.61], [6.65, 1.28, 1.8], [7.39, 8.57, 5.77], [8.56, 2.91, 7.83], [6.97, 3.04, 4.04], [1.86, 7.15, 7.07], [9.98, 9.8, 4.95], [4.34, 10.47, 1.42], [4.42, 8.47, 10.0], [0.61, 2.76, 5.59], [9.1, 2.36, 0.71], [9.71, 4.9, 6.33], [5.93, 9.9, 7.77], [4.78, 8.55, 3.78], [3.94, 0.65, 6.24], [4.26, 4.17, 0.11], [9.94, 7.54, 10.32], [4.65, 3.69, 6.06], [3.35, 6.17, 2.22], [3.09, 4.59, 8.4], [9.1, 4.81, 10.07]]}}, "density": {"method": "The volume that VASP's r²SCAN+rVV10 gave after the learned potential's quench.", "known_error": "It was 4% from the measured density (root mean square) in 45 oxide glasses and dense films.", "g_per_cm3": 2.39}, "thermal_conductivity": {"method": "Calculated by the harmonic theory of Allen and Feldman, in r²SCAN+rVV10 without spin, by our plane-wave PAW DFT code. That relaxed the cell's atoms again at its volume, to 0.003 eV/Å, and found its force constants by perturbation theory, at 500 eV and Γ. They were interpolated to 4×4×4 wavevectors, with the long-ranged forces of the Born charges. A mode's diffusivity sums its couplings to the others by the heat flux, and we gave that sum's delta function a Gaussian's standard deviation of 1.6 meV, which is four spacings of the lower half of the modes. The modes have Bose–Einstein statistics, and the structure is frozen at every temperature. Anharmonicity, the long free paths of sound waves, any electrons' heat and a film's interfaces are left out.", "known_error": "It usually reads low, and it failed its check on films. For about 55 bulk oxide glasses at room temperature, it gave a median 0.8 of the measured value, and 0.65 to 1.1 for eight in ten. About a quarter of those were measured as diffusivities, which we multiplied by our own heat capacities. For 19 oxide and nitride films the median was 0.8 too, but that range was 0.5 to 1.6, and it predicted the changes between one laboratory's films no better than assuming none. In–Zn and In–Ga–Zn oxides read 0.45 to 0.75, and no oxide of Hf or Zr could be checked. Other temperatures are nearly unchecked, and the cold values can be much lower still, as Si₃N₄'s was at 100 K.", "at_300_k_w_per_m_k": 0.958, "along_x_y_and_z_at_300_k_w_per_m_k": [0.82, 1.18, 0.873], "by_temperature_w_per_m_k": {"100 K": 0.441, "150 K": 0.636, "200 K": 0.776, "250 K": 0.88, "300 K": 0.958, "400 K": 1.07, "500 K": 1.14, "600 K": 1.18}}, "dielectric_response": {"method": "Perturbation theory in r²SCAN+rVV10 by our DFT code, on a shifted 2×2×2 mesh, with the ions' part from the harmonic modes at Γ. One soft mode can dominate that part in a cell.", "known_error": "These weren't themselves checked against measurements. In 356 oxide cells both constants were a median 2% above those of a method in VASP, whose static constant erred by about 25% against measured oxides. That one was 1.6 to 1.8 times too high for five of nine films with much La or Zr, and only 0.4 to 0.6 of the four highest measured constants, those of Nb₂O₅, SrTa₂O₆, LaLuO₃ and a bismuth borate.", "electronic_dielectric_constant": 2.5, "static_dielectric_constant": 4.79, "mean_born_charges_e": {"Al": 2.68, "B": 2.18, "N": -1.95, "O": -1.7, "Si": 3.28}}, "run_times": ["r²SCAN+rVV10 relaxation, perturbation theory with a field and Allen–Feldman sums in our DFT code (103 atoms): 464 s on 16 vCPUs (AMD EPYC)."]}